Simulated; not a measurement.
{"guest": "Sb", "face": "IrAl(110)", "about": "Sb in place of Ir, from the face inwards. That bears on whether it gathers at the face of a growing film of IrAl, or is buried in it. The face was cut from the crystal with a = 3.01 Å, with Al and Ir outermost.", "method": "Plane-wave PAW DFT in VASP 6.6.1, with its usual datasets at 450 eV. rev-vdW-DF2 made the structures, from the proposals of the learned potential PET-MAD. RPBE, BEEF-vdW and r²SCAN+rVV10 are single points on those, with all lengths scaled to each one's own lattice. The face is an ideal one, in a small cell with no other defect, and energies are electronic unless they say otherwise. The slab is Al24Ir24, 10.8 Å thick with its lowest 16 atoms held, in a cell of 0.51 nm² by 24.1 Å. Its k-mesh is 3×3 for structures and 5×5 for energies, which are extrapolated from a Gaussian smearing of 0.2 eV, and have a dipole correction. The slab's runs have no spin, and each state was tested for a magnet from one start in rev-vdW-DF2. Against rev-vdW-DF2's, lengths are +0.8% in RPBE, +0.5% in BEEF-vdW, -0.5% in r²SCAN+rVV10. The guest is counted from SbH3 less 3/2 H2, in the gas, and the atom that it replaces from solid Ir, which needn't be in equilibrium with this compound.", "search": "One Ir atom was replaced in each of 3 of its planes. At each site, PET-MAD relaxed 32 starts up to 1.5 Å off the site, and DFT the lowest one or two that stayed within 2.4 Å of it and left the other atoms on theirs. Any structure in which whole planes of the film had slid was set aside, even if lower, since these values are for the unfaulted film. The guest may be lower between the atoms, on top of the face, or where a neighbour has filled the site, none of which is sought here, and nor is any barrier.", "known_errors": ["Our check against measurements, mostly quoted ones, had only lone atoms in pure metals, with no halogen and only two on a lattice site. It added the interstitials' zero-point energies. For the deepest H's energy against the enthalpy of solution in the bulk, in 14 cases (H), rev-vdW-DF2 was off by a mean 0.11 eV (24% of their mean size), and by 21% in the changes between them, which met our mark. The first figure is 42% in RPBE, 52% in BEEF-vdW and 23% in r²SCAN+rVV10. For the face's state against the deepest, beside the enthalpy of segregation, in 15 cases (C, S, Si and H), rev-vdW-DF2 was off by a mean 0.29 eV (23% of their mean size), and by 56% in the changes between them, which missed our mark. The first figure is 25% in RPBE, 25% in BEEF-vdW and 30% in r²SCAN+rVV10. Those on a lattice site were off by 0.70 eV (50%) and 0.75 eV (79%), against measurements that we had marked beforehand as weak.", "In random samples, the differences between a case's states and tops moved by a mean 0.01 eV (1% of their mean size) and at most 0.10 eV, in 174 cases, with two more k-points each way in rev-vdW-DF2. Lone atoms' formation energies then moved by a mean 0.01 eV (1% of their mean size) and at most 0.14 eV, in 171 cases. The Bader charges' grid wasn't tested.", "Our DFT code, a second code with its own datasets, differed on the energies between states and tops by a mean 0.02 eV (1% of their mean size) and at most 0.14 eV, in 122 cases, and in r²SCAN+rVV10 by a mean 0.02 eV (1% of their mean size) and at most 0.15 eV, in 122 cases. It didn't repeat the formation energies.", "On lattice sites, a larger slab moved those differences in rev-vdW-DF2 by a mean 0.11 eV (13% of their mean size) and at most 0.53 eV, in 18 cases, and the formation energies by a mean 0.09 eV (5% of their mean size) and at most 0.59 eV, in 20 cases.", "Between the atoms, a larger slab moved those differences in rev-vdW-DF2 by a mean 0.08 eV (4% of their mean size) and at most 0.37 eV, in 9 cases, and the formation energies by a mean 0.05 eV (4% of their mean size) and at most 0.20 eV, in 9 cases.", "With three times the starts, on the same potential, 1 of 119 states and 1 of 15 tops were new or over 0.05 eV lower."], "sites": [{"site_under_the_outermost_atoms_Å": 0.3, "the_guest_lies": "beside or over the vacancy, rather than in it", "formation_energy_eV": {"rev-vdW-DF2": -0.72, "RPBE": -0.22, "BEEF-vdW": -0.46, "r²SCAN+rVV10": -0.53, "range": "0.50 eV, 104% of their mean size", "signs": "agree"}, "energy_over_that_at_4.4_Å_eV": {"rev-vdW-DF2": -3.95, "RPBE": -3.85, "BEEF-vdW": -3.86, "r²SCAN+rVV10": -4.34, "range": "0.49 eV, 12% of their mean size", "signs": "agree"}, "in_rev-vdW-DF2": {"move_off_the_site_Å": 2.09, "height_over_the_clean_face's_outermost_atoms_Å": 1.61, "nearest_neighbours_Å": {"Ir": [2.68], "Al": [2.82, 2.82]}, "bader_charge_e": -0.31, "largest_move_of_a_film_atom_Å": 0.14, "it_and_its_neighbours_Å": "Sb 0.00 0.00 1.61; Ir -1.64 1.16 -0.16; Al 0.83 2.10 -0.07; Al -1.71 -1.48 -0.07"}}, {"site_under_the_outermost_atoms_Å": 2.3, "the_guest_lies": "in the site", "formation_energy_eV": {"rev-vdW-DF2": 1.9, "RPBE": 2.43, "BEEF-vdW": 2.18, "r²SCAN+rVV10": 2.39, "range": "0.53 eV, 24% of their mean size", "signs": "agree"}, "energy_over_that_at_4.4_Å_eV": {"rev-vdW-DF2": -1.33, "RPBE": -1.2, "BEEF-vdW": -1.22, "r²SCAN+rVV10": -1.42, "range": "0.22 eV, 17% of their mean size", "signs": "agree"}, "in_rev-vdW-DF2": {"move_off_the_site_Å": 0.47, "height_over_the_clean_face's_outermost_atoms_Å": -1.87, "nearest_neighbours_Å": {"Ir": [2.7, 2.7, 2.91, 2.91], "Al": [2.78, 2.78, 2.78, 2.78, 2.92, 2.92, 2.95, 2.96]}, "bader_charge_e": 0.0, "largest_move_of_a_film_atom_Å": 0.54, "it_and_its_neighbours_Å": "Sb 0.00 0.00 -1.87; Ir -1.22 -1.72 -0.18; Ir 1.22 1.72 -0.18; Al 2.60 0.94 -2.21; Al 0.02 2.76 -2.21; Al -0.02 -2.76 -2.21; Al -2.60 -0.94 -2.21; Ir 2.35 -1.66 -2.32; Ir -2.35 1.66 -2.32; Al -1.38 0.98 0.51; Al 1.38 -0.98 0.51; Al 1.21 -0.86 -4.42; Al -1.22 0.86 -4.42"}}, {"site_under_the_outermost_atoms_Å": 4.4, "the_guest_lies": "in the site", "formation_energy_eV": {"rev-vdW-DF2": 3.23, "RPBE": 3.63, "BEEF-vdW": 3.4, "r²SCAN+rVV10": 3.81, "range": "0.58 eV, 16% of their mean size", "signs": "agree"}, "in_rev-vdW-DF2": {"move_off_the_site_Å": 0.2, "height_over_the_clean_face's_outermost_atoms_Å": -4.23, "nearest_neighbours_Å": {"Al": [2.77, 2.77, 2.77, 2.77, 2.78, 2.78, 2.83, 2.83], "Ir": [2.86, 2.86, 2.89, 2.89, 3.11, 3.12]}, "bader_charge_e": -0.23, "largest_move_of_a_film_atom_Å": 0.31, "it_and_its_neighbours_Å": "Sb 0.00 0.00 -4.23; Al -0.03 -2.76 -4.34; Al -2.60 -0.95 -4.34; Al 0.03 2.76 -4.35; Al 2.60 0.95 -4.35; Al 1.31 -0.92 -1.95; Al -1.30 0.92 -1.95; Al 1.25 -0.88 -6.61; Al -1.25 0.88 -6.61; Ir -1.21 -1.72 -2.29; Ir 1.22 1.72 -2.29; Ir -2.36 1.67 -4.37; Ir 2.36 -1.67 -4.37; Ir 1.23 1.74 -6.49; Ir -1.23 -1.74 -6.50"}}], "run_times": ["rev-vdW-DF2 single points on a crystal at several volumes in VASP, 2 runs (1 to 2 atoms): 359 to 395 s each on 16 vCPUs (AMD EPYC).", "RPBE single points on a crystal at several volumes in VASP, 2 runs (1 to 2 atoms): 24 to 35 s each on 16 vCPUs (AMD EPYC).", "BEEF-vdW single points on a crystal at several volumes in VASP, 2 runs (1 to 2 atoms): 226 to 438 s each on 16 vCPUs (AMD EPYC, Intel Xeon).", "r²SCAN+rVV10 single points on a crystal at several volumes in VASP, 2 runs (1 to 2 atoms): 80 to 107 s each on 16 vCPUs (AMD EPYC).", "a search with the learned potential PET-MAD, 4 runs (48 atoms): 47 to 67 s each on 16 vCPUs (AMD EPYC).", "rev-vdW-DF2 relaxation of a slab in VASP, with the learned potential PET-MAD choosing the steps, 6 runs (48 atoms): 400 to 897 s each on 16 vCPUs (AMD EPYC).", "rev-vdW-DF2 single point on a slab in VASP, with Bader's charges by critic2, 4 runs (48 atoms): 340 to 496 s each on 16 vCPUs (AMD EPYC).", "RPBE, BEEF-vdW and r²SCAN+rVV10 single points on a slab in VASP, 4 runs (48 atoms): 1,210 to 1,720 s each on 16 vCPUs (AMD EPYC).", "rev-vdW-DF2 test for spin in VASP, 4 runs (48 atoms): 387 to 706 s each on 16 vCPUs (AMD EPYC, Intel Xeon).", "rev-vdW-DF2 relaxation of a molecule, and its single points in four functionals, in VASP, 2 runs (2 to 4 atoms): 132 to 213 s each on 16 vCPUs (AMD EPYC)."]}